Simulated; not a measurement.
{"formula": "K4Y3BiSe8", "space_group": "R-3m", "property": "Bader charges", "method": {"name": "r²SCAN+rVV10, with Bader's analysis of the density", "program": "our DFT code", "known_error": "In our tests on over 100 crystals, our DFT code's and VASP's mean charges of an element differed by 0.01 e in the median, and by about 0.3 e at most, in perchlorates, where our DFT code's match a calculation with all the electrons."}, "notes": ["Sites are numbered by element in the order of the structure's list, and are given only where an element's atoms differ by 0.05 e or more.", "A Bader charge is not an oxidation state: in a salt it's usually smaller, and in an alloy it also counts how the atoms share the space.", "Our own script averages the atoms' charges, and gives any maximum of the density on a bond between two like atoms of a non-metal or metalloid to those atoms.", "The values leave out spin–orbit coupling.", "The remaining notes are on the crystal's structure and ground state.", "Without spin–orbit coupling, the gap in r²SCAN+rVV10 of a compound of Pb, Bi or Po can be far wider than the real one, as it is in PbTe and Bi₂Te₃.", "With spin–orbit coupling a gap in r²SCAN+rVV10 is usually too narrow, so it needn't be nearer the real one than the gap without."], "values": {"mean_charges_e": {"K": 0.8, "Y": 1.98, "Bi": 1.21, "Se": -1.29}, "charges_of_unlike_sites_e": {"Se1": -1.39, "Se2": -1.26}, "mean_basin_volumes_Å3": {"K": 21.3, "Y": 15.4, "Bi": 23.3, "Se": 38.5}}, "structure": {"cell": {"a": 8.408, "c": 22.671}, "sites": [["K", "3a", 0, 0, 0], ["K", "9e", 0.5, 0, 0], ["Y", "9d", 0.5, 0, 0.5], ["Bi", "3b", 0, 0, 0.5], ["Se", "6c", 0, 0, 0.2358], ["Se", "18h", 0.1637, 0.8363, 0.0966]], "relaxed_in": "r²SCAN+rVV10", "starting_structure": "a calculated one from the Alexandria database"}, "ground_state": {"method": "r²SCAN+rVV10", "program": "our DFT code", "energy_above_hull_meV_per_atom": 1, "magnetic_order": "none"}, "run_times": {"this_property": ["Our DFT code, r²SCAN+rVV10 single point with Bader charges (16 atoms, 108 k-points): 60 s on 4 vCPUs (Intel Xeon)."]}}